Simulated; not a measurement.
{"material": "amorphous Si₇₄N₂₆ at 2.509 g/cm³", "family": "covalent amorphous films", "design": {"base": "Si", "second": "N", "second_percent": 26, "third": null, "third_percent": 0, "fourth": null, "fourth_percent": 0, "packing": 98}, "nominal_atomic_percent": {"N": 26.0, "Si": 74.0}, "method": "One cell of this glass, which learned potentials quenched from the melt and DFT then relaxed. One cell's values scatter about the glass's. Springs hindered gas molecules from forming while it was hot, and where there is Si they also hinder any O from bonding to C or H. The density is an input. So fast a quench leaves far more dangling bonds than a real film has, and the composition may really crystallise or unmix. VASP then calculated the cells in r²SCAN+rVV10 at one k-point, without spin. A cell counts as relaxed if no force is over 0.15 eV/Å. A learned potential proposes how the ions follow a strain or a field, and directions in which it slides are pinned. That can leave one cell's modulus a fifth too high. The moduli are Voigt's averages, an upper bound. Neighbours are counted within 0.4 Å of the sum of their covalent radii but not across four-membered rings, and their means are over the atoms other than hydrogen. The mean bond length averages each kind of bond's median, and leaves out bonds to hydrogen. The formation energy is from the elements' crystals and molecules, whose runs had their own cutoff and k-meshes, with no correction. The electrons' responses are plain r²SCAN's. The spectrum is of independent electrons on a finer mesh, with the empty bands raised by HSE06's shift. The index is at 633 nm, from ε∞ in a finite field, with that spectrum's dispersion. A defect's absorption can pull a cell's index below √ε∞.", "check_against_measurements": {"summary": "Against measurements on deposited films, at their measured densities, this method's mean error, and its root-mean-square error in a change, were: Young's modulus 15% high and 31% (9 cases, and 4 with no value); index 31% high and 76% (10 cases, and 7 with no value); dielectric constant κ 4% low and 23% (13 cases, and 1 with no value). Over amorphous materials of all sorts, they were 1% high and 2% for 50 bond lengths, and 1% high and 13% for 53 coordination numbers. The index did no better than predicting no change. No formation energy or thermal conductivity was compared.", "properties": {"Young's modulus": {"bar": "missed, with an error in a change of 31%, against a bar of 22% and 143% for predicting no change", "least_change_taken_as_resolved": "37%"}, "dielectric constant κ": {"bar": "missed, with an error in a change of 23%, against a bar of 15% and 40% for predicting no change", "least_change_taken_as_resolved": "27%"}, "mean bond length": {"bar": "missed, with an error in a change of 2.7% among films, against a bar of 2% and 22% for predicting no change", "least_change_taken_as_resolved": "4%"}, "mean coordination number": {"bar": "missed, with an error in a change of 13% (15% among films), against a bar of 10% and 69% for predicting no change", "least_change_taken_as_resolved": "17%"}}, "failed": {"refractive index": "an error in a change of 76%, against a bar of 3.5% and 18% for predicting no change"}}, "atoms_in_the_cell": {"N": 26, "Si": 74}, "density_g_per_cm3": 2.509, "youngs_modulus_gpa": 147.658, "mean_coordination": 3.74, "mean_bond_length_angstrom": 2.119, "formation_energy_ev_per_atom": -0.292, "pressure_gpa": -1.495, "bulk_modulus_gpa": 95.91, "shear_modulus_gpa": 59.376, "hse06_gap_between_levels_at_gamma_ev": 0.812, "failures": ["It gave no response to a field. Its ε∞ was very uneven or far too large, as a level in the gap can make it, and is left out."], "structure_from_the_learned_potential": {"cubic_cell_side_angstrom": 11.736, "positions_angstrom": {"N": [[6.543, 7.684, 5.254], [3.171, 10.674, 3.111], [9.624, 10.826, 11.037], [7.707, 0.679, 0.474], [8.121, 10.218, 4.754], [11.483, 7.303, 5.592], [7.486, 6.759, 0.427], [10.834, 9.102, 3.596], [1.341, 9.628, 5.037], [0.418, 11.539, 3.166], [4.981, 11.258, 5.201], [7.12, 0.615, 3.27], [5.217, 11.475, 1.441], [9.64, 8.416, 0.351], [10.994, 6.84, 8.264], [5.866, 9.457, 3.219], [3.187, 10.216, 7.03], [0.898, 5.009, 6.855], [9.499, 11.017, 2.172], [2.261, 0.538, 5.25], [1.968, 7.657, 7.057], [5.065, 2.131, 4.833], [7.366, 9.732, 0.821], [8.274, 8.054, 2.853], [3.864, 8.599, 4.912], [9.839, 0.851, 4.33]], "Si": [[2.338, 11.229, 11.448], [1.779, 4.34, 5.429], [6.534, 9.872, 8.092], [10.403, 9.99, 7.105], [5.717, 11.682, 9.451], [11.729, 5.726, 11.236], [3.954, 1.241, 8.316], [2.076, 6.576, 10.319], [7.556, 7.882, 8.849], [4.685, 8.322, 0.124], [10.066, 5.328, 8.419], [1.217, 1.96, 5.258], [8.111, 8.225, 1.106], [2.332, 7.924, 0.476], [2.86, 6.269, 2.053], [7.491, 3.4, 10.043], [5.135, 6.55, 2.364], [6.079, 0.84, 4.747], [6.345, 6.803, 10.829], [10.94, 6.13, 4.425], [4.973, 3.51, 8.541], [2.024, 3.318, 0.385], [10.609, 7.077, 0.96], [0.25, 4.34, 1.439], [5.363, 2.917, 0.996], [8.553, 4.099, 2.559], [7.264, 8.828, 4.081], [0.503, 6.718, 7.004], [9.56, 4.505, 10.569], [8.184, 10.632, 6.497], [11.335, 1.303, 3.521], [9.694, 0.47, 9.954], [4.778, 5.629, 7.476], [7.471, 1.14, 10.516], [8.785, 5.596, 0.764], [9.973, 7.674, 3.091], [4.191, 10.185, 10.422], [3.298, 5.162, 11.67], [3.184, 7.236, 8.278], [4.193, 9.403, 8.23], [3.64, 0.033, 6.258], [11.353, 1.935, 6.971], [6.201, 4.418, 2.523], [8.599, 10.969, 0.683], [4.914, 7.253, 4.586], [11.128, 10.342, 2.414], [1.791, 0.729, 9.475], [3.541, 0.054, 1.779], [6.47, 0.947, 1.66], [9.413, 4.344, 4.774], [11.492, 8.99, 5.175], [7.603, 1.207, 6.509], [6.83, 6.818, 6.799], [5.416, 4.43, 10.762], [10.043, 8.278, 8.708], [0.926, 2.782, 10.112], [1.117, 5.31, 3.35], [3.956, 5.202, 5.367], [11.412, 0.049, 8.33], [4.493, 10.017, 4.104], [9.507, 2.057, 5.543], [3.336, 2.391, 2.076], [10.465, 9.308, 10.868], [8.312, 4.987, 6.767], [5.797, 9.851, 1.516], [0.146, 3.915, 8.045], [1.774, 11.036, 4.108], [8.639, 11.532, 3.631], [10.388, 2.675, 1.725], [2.558, 8.946, 6.025], [0.697, 9.677, 0.421], [4.668, 3.454, 3.97], [7.178, 3.14, 7.749], [10.54, 2.375, 11.083]]}}, "structure_relaxed_by_dft": {"cubic_cell_side_angstrom": 11.736, "positions_angstrom": {"N": [[6.56, 7.723, 5.311], [3.175, 10.669, 3.106], [9.639, 10.801, 11.031], [7.71, 0.646, 0.439], [8.112, 10.237, 4.747], [11.47, 7.322, 5.594], [7.457, 6.749, 0.471], [10.837, 9.111, 3.603], [1.343, 9.641, 5.029], [0.424, 11.537, 3.139], [4.979, 11.277, 5.183], [7.121, 0.615, 3.244], [5.214, 11.464, 1.438], [9.627, 8.416, 0.359], [10.964, 6.836, 8.267], [5.854, 9.423, 3.209], [3.189, 10.23, 7.016], [0.868, 5.016, 6.859], [9.506, 11.02, 2.162], [2.268, 0.561, 5.222], [1.946, 7.666, 7.059], [5.107, 2.167, 4.804], [7.365, 9.721, 0.825], [8.285, 8.06, 2.871], [3.867, 8.602, 4.933], [9.852, 0.859, 4.318]], "Si": [[2.31, 11.252, 11.458], [1.771, 4.361, 5.449], [6.52, 9.887, 8.089], [10.402, 9.992, 7.104], [5.721, 11.701, 9.432], [11.689, 5.721, 11.239], [3.958, 1.261, 8.296], [2.036, 6.589, 10.353], [7.562, 7.916, 8.897], [4.673, 8.406, 0.018], [10.031, 5.326, 8.434], [1.207, 1.967, 5.254], [8.11, 8.221, 1.12], [2.39, 7.96, 0.479], [2.874, 6.226, 1.982], [7.514, 3.358, 10.024], [5.111, 6.332, 2.616], [6.096, 0.85, 4.726], [6.337, 6.802, 10.847], [10.968, 6.143, 4.409], [4.979, 3.517, 8.53], [1.989, 3.244, 0.373], [10.609, 7.084, 0.977], [0.267, 4.323, 1.435], [5.415, 2.911, 0.944], [8.621, 4.109, 2.6], [7.27, 8.837, 4.084], [0.476, 6.728, 7.01], [9.557, 4.538, 10.585], [8.185, 10.637, 6.495], [11.349, 1.302, 3.496], [9.711, 0.462, 9.974], [4.767, 5.659, 7.496], [7.483, 1.109, 10.484], [8.778, 5.591, 0.778], [9.983, 7.684, 3.095], [4.167, 10.249, 10.401], [3.253, 5.089, 11.628], [3.145, 7.248, 8.301], [4.168, 9.415, 8.23], [3.64, 0.048, 6.244], [11.348, 1.943, 6.98], [6.294, 4.328, 2.506], [8.61, 10.944, 0.675], [4.945, 7.285, 4.685], [11.125, 10.331, 2.398], [1.793, 0.728, 9.46], [3.541, 0.057, 1.778], [6.479, 0.936, 1.622], [9.454, 4.356, 4.811], [11.484, 9.018, 5.192], [7.613, 1.198, 6.494], [6.848, 6.84, 6.859], [5.394, 4.431, 10.765], [10.044, 8.289, 8.724], [0.901, 2.784, 10.073], [1.132, 5.293, 3.34], [3.944, 5.178, 5.387], [11.407, 0.053, 8.324], [4.497, 10.022, 4.096], [9.525, 2.06, 5.549], [3.385, 2.407, 2.053], [10.462, 9.284, 10.874], [8.291, 4.981, 6.772], [5.788, 9.833, 1.498], [0.11, 3.918, 8.054], [1.774, 11.041, 4.089], [8.646, 11.547, 3.615], [10.395, 2.671, 1.709], [2.545, 8.952, 6.028], [0.704, 9.653, 0.421], [4.637, 3.471, 3.95], [7.171, 3.112, 7.739], [10.514, 2.389, 11.061]]}}, "run_times": ["melt and quenches on learned NEPs in LAMMPS, and an anneal on PET-MAD-S 1.6, 6 runs (100 atoms): 3,533 to 5,190 s each on 4 vCPUs (AMD EPYC).", "r²SCAN+rVV10 relaxation in VASP, 6 runs (100 atoms): 437 to 888 s each on 16 vCPUs (AMD EPYC, Intel Xeon).", "r²SCAN response to a field in VASP, with no result: 94 s on 16 vCPUs (AMD EPYC).", "r²SCAN+rVV10 elastic constants in VASP, 6 runs (100 atoms): 1,092 to 1,422 s each on 16 vCPUs (AMD EPYC).", "HSE06 levels in VASP, 4 runs (100 atoms): 127 to 144 s each on 16 vCPUs (AMD EPYC).", "r²SCAN optical spectrum in VASP, 4 runs (100 atoms): 496 to 774 s each on 16 vCPUs (AMD EPYC).", "r²SCAN response to a field in VASP, 3 runs (100 atoms): 982 to 2,666 s each on 16 vCPUs (AMD EPYC, Intel Xeon).", "r²SCAN+rVV10 force constants in VASP, 3 runs (100 atoms): 529 to 2,152 s each on 16 vCPUs (AMD EPYC, Intel Xeon)."]}